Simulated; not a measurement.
{"material": "amorphous SiO₂/largely crystalline HfO₂ with an oxide layer of Mg", "family": "dipole layers between amorphous silica and largely crystalline hafnia", "design": {"dopant": "Mg", "codopant": null, "share": 50}, "added_cations_1e14_per_cm2": {"Mg": 7.26}, "method": "Learned potentials made this structure. NEP89 quenched the two films, and PET-MAD relaxed them, and then, with every mass set to 25 u, melted the middle of the stack at 5000 K, held it at 3200 K for 4.5 ps, cooled it to 1400 K in 9 ps and then to 100 K, and relaxed it. r²SCAN at 500 eV (PAW, Γ point, dipole correction) then relaxed it for up to 12 steps, towards 0.12 eV/Å. Atoms tagged 0 stayed where the potentials put them, and those tagged 2 moved as one body. A threshold shift is the vacuum step of a blank, which is the same stack with a layer of HfO₂, less this stack's.", "check_against_measurements": "This method missed its check: for six elements, differences between mean shifts were 0.32 V off, where 0.25 was allowed and predicting no change gives 0.44. That supports a large change's direction, and not its size. The other quantities are unchecked.", "limits": "There is no silicon channel, gate metal or fixed charge, and the layer was put at the interface by hand. The potentials have no explicit long-range electrostatics. PET-MAD's energies favour large dipoles more than r²SCAN's do, so it probably exaggerates differences between layers. The slab's free faces can set its gap.", "note": "This is one small glass. Its step scatters by about 0.8 V from glass to glass, so only the mean of many is a prediction. A state's shares are as the DFT code divides it among the atoms, and another division would give other shares.", "caution": "Some of these results are doubtful; see the notes after them.", "zero_of_the_shifts": "The blank only adds HfO₂ to HfO₂, which should shift nothing, yet its vacuum step lies 0.26 ± 0.05 V from that of the stack with no layer, for an unknown cause. So the zero of these shifts is unsure by about that much, and those from the blank were mostly more negative than the measured ones.", "threshold_shift_of_all_cells_V": {"mean": -0.404, "standard_error": 0.085, "cells": 128, "mean_from_the_stack_with_no_layer": -0.139}, "r2SCAN": {"vacuum_step_hafnia_less_silica_eV": -1.314, "slab_gap_eV": 3.941, "highest_filled_state_shares": {"O": 0.95, "Si": 0.04, "Hf": 0.0, "Mg": 0.01}, "lowest_empty_state_shares": {"O": 0.4, "Si": 0.0, "Hf": 0.59, "Mg": 0.0}, "threshold_shift_V": 0.307, "largest_force_left_eV_per_angstrom": 0.105, "dopants": {"Mg": {"effective_coordination_number": 3.93, "oxygen_bond_angstrom": 1.998, "share_of_its_oxygens_on_Si": 0.67, "share_of_its_oxygens_on_Hf": 0.41}}, "Si_O_Si_bridges": 42, "oxygens_on_one_Si": 12, "O_O_bonds": 0}, "structure_from_the_learned_potentials": {"cell_angstrom": [10.5, 10.5, 28.0], "elements": "O Si O Si O O O O O O Si O Si O O O O Si O Si O O O Si O O Si O O O O Si Si Si O O Si O Si O O O O O O O Si Si Si O Si O Si Si O Si O O O O Si O Si Si O O O O O O Si O O Hf O O Hf Hf Hf Hf O Hf O O Hf O Hf Hf Hf Hf O Hf O O O Hf O O Hf Hf O O O O O O O O O O O Hf Hf O O O O O Hf O Hf Hf O Hf Hf O O O Hf O O O O O O O Hf O O O O O O O Mg Mg Mg O O O O Mg Mg O Mg O Mg Mg O O", "tags": "0111001110100100101001000110011000001110001100011101000001111011111110112112122221121222211112211221122221221212112122212112111222211211111212111111111111111111", "positions_angstrom": [[3.092, 1.121, 7.527], [0.764, 9.519, 10.463], [5.073, 6.413, 9.843], [2.86, 1.837, 12.366], [2.183, 6.984, 5.735], [3.866, 6.94, 7.776], [1.653, 2.415, 9.358], [8.948, 5.12, 12.191], [10.075, 0.132, 10.698], [9.058, 6.115, 8.445], [3.419, 9.368, 12.149], [5.565, 9.463, 7.368], [1.804, 0.98, 8.492], [0.217, 5.935, 10.408], [3.583, 2.873, 5.712], [0.832, 9.074, 6.374], [6.909, 3.987, 10.117], [8.568, 6.41, 6.934], [1.837, 10.196, 9.437], [7.041, 9.083, 7.93], [3.903, 4.361, 8.009], [9.515, 3.462, 10.187], [1.005, 6.893, 8.047], [4.42, 4.039, 6.495], [9.868, 6.897, 6.045], [6.685, 7.118, 11.686], [9.423, 2.071, 14.008], [9.535, 0.22, 5.366], [8.294, 2.97, 7.995], [1.336, 5.592, 13.312], [7.859, 9.844, 12.037], [8.001, 0.454, 5.898], [0.483, 0.132, 6.1], [3.167, 1.306, 5.921], [6.786, 10.088, 5.161], [8.024, 4.979, 6.312], [2.33, 3.633, 10.345], [6.178, 4.126, 13.261], [6.807, 3.708, 14.632], [7.524, 7.674, 7.176], [7.779, 2.079, 5.72], [0.487, 0.898, 7.547], [6.704, 8.649, 9.476], [7.586, 4.972, 15.394], [7.997, 10.326, 7.428], [5.934, 3.531, 6.702], [3.774, 6.914, 6.132], [8.011, 2.998, 9.619], [1.441, 4.135, 13.968], [3.448, 2.781, 11.138], [7.532, 3.424, 6.644], [4.524, 8.712, 11.134], [3.947, 5.738, 8.883], [5.308, 9.598, 5.771], [4.627, 8.132, 5.42], [0.841, 7.464, 6.523], [4.285, 0.281, 5.354], [9.141, 1.742, 12.389], [3.793, 0.462, 12.475], [3.331, 8.661, 13.597], [8.564, 0.556, 11.373], [4.343, 5.45, 5.667], [10.352, 6.839, 9.175], [5.753, 7.764, 10.531], [7.89, 1.429, 10.167], [10.34, 8.345, 9.805], [2.738, 3.034, 13.553], [2.793, 5.131, 9.919], [9.936, 0.81, 14.798], [1.712, 0.873, 5.289], [10.07, 4.689, 11.184], [7.938, 2.502, 14.589], [3.774, 3.05, 20.833], [6.676, 8.319, 17.612], [0.015, 3.314, 13.991], [8.974, 8.296, 22.787], [1.437, 8.184, 17.328], [10.271, 3.045, 22.415], [2.36, 8.297, 21.315], [5.023, 3.045, 22.417], [6.495, 10.045, 21.025], [6.884, 1.175, 17.402], [10.383, 1.321, 18.963], [9.023, 6.544, 20.83], [9.428, 10.041, 18.728], [8.974, 1.298, 22.787], [10.271, 6.544, 22.415], [10.272, 10.044, 22.416], [7.608, 1.295, 21.312], [1.459, 4.786, 17.411], [2.001, 4.421, 15.463], [4.042, 3.055, 18.843], [5.538, 6.654, 17.168], [9.023, 10.044, 20.83], [3.725, 8.298, 22.791], [6.786, 4.943, 17.309], [2.522, 1.206, 15.648], [3.725, 4.802, 22.791], [2.359, 4.798, 21.316], [4.059, 6.556, 18.691], [5.22, 8.316, 19.029], [0.915, 4.796, 22.838], [3.725, 1.298, 22.79], [8.975, 4.797, 22.788], [1.246, 6.547, 21.026], [7.928, 8.332, 19.199], [9.025, 3.046, 20.829], [6.168, 8.294, 22.835], [2.996, 9.519, 17.038], [6.496, 3.045, 21.027], [7.847, 1.12, 19.143], [5.022, 10.044, 22.416], [1.433, 1.372, 17.299], [10.469, 8.219, 18.828], [6.167, 1.295, 22.838], [0.26, 3.04, 17.157], [1.246, 3.046, 21.028], [1.246, 10.047, 21.027], [7.609, 4.795, 21.312], [5.192, 4.648, 18.604], [2.358, 1.297, 21.316], [9.365, 6.512, 18.73], [8.146, 9.994, 17.104], [7.608, 8.296, 21.312], [4.063, 9.991, 18.624], [2.673, 4.834, 19.2], [2.667, 1.166, 19.043], [3.774, 10.047, 20.832], [5.022, 6.545, 22.416], [6.495, 6.545, 21.025], [3.774, 6.548, 20.831], [7.891, 4.913, 19.104], [0.367, 10.074, 17.182], [0.917, 8.296, 22.839], [2.867, 3.12, 17.316], [1.192, 8.487, 15.28], [9.358, 3.062, 18.712], [2.689, 6.516, 17.239], [10.462, 4.796, 18.946], [0.917, 1.295, 22.839], [8.039, 6.701, 17.193], [6.167, 4.794, 22.837], [2.677, 8.278, 19.178], [5.622, 9.994, 17.115], [7.917, 8.122, 12.819], [1.778, 7.393, 13.743], [6.974, 5.026, 11.753], [0.102, 6.371, 16.913], [5.23, 1.474, 18.528], [5.657, 3.287, 15.818], [8.841, 8.011, 14.484], [9.032, 6.37, 15.442], [2.72, 9.855, 15.095], [1.439, 1.22, 12.151], [9.856, 9.496, 15.301], [7.802, 3.017, 17.397], [3.541, 2.946, 15.429], [0.194, 2.032, 11.028], [1.042, 3.844, 11.387], [1.815, 8.985, 11.62]]}, "structure_after_r2SCAN": {"cell_angstrom": [10.5, 10.5, 28.0], "elements": "O Si O Si O O O O O O Si O Si O O O O Si O Si O O O Si O O Si O O O O Si Si Si O O Si O Si O O O O O O O Si Si Si O Si O Si Si O Si O O O O Si O Si Si O O O O O O Si O O Hf O O Hf Hf Hf Hf O Hf O O Hf O Hf Hf Hf Hf O Hf O O O Hf O O Hf Hf O O O O O O O O O O O Hf Hf O O O O O Hf O Hf Hf O Hf Hf O O O Hf O O O O O O O Hf O O O O O O O Mg Mg Mg O O O O Mg Mg O Mg O Mg Mg O O", "tags": "0111001110100100101001000110011000001110001100011101000001111011111110112112122221121222211112211221122221221212112122212112111222211211111212111111111111111111", "positions_angstrom": [[3.092, 1.121, 7.527], [0.832, 9.468, 10.437], [5.15, 6.34, 9.792], [2.978, 1.66, 12.246], [2.183, 6.984, 5.735], [3.866, 6.94, 7.776], [1.669, 2.411, 9.34], [9.072, 5.029, 12.262], [10.122, 0.065, 10.632], [9.058, 6.115, 8.445], [3.507, 9.212, 12.065], [5.565, 9.463, 7.368], [1.804, 0.98, 8.492], [0.244, 5.846, 10.382], [3.583, 2.873, 5.712], [0.832, 9.074, 6.374], [6.971, 3.943, 10.15], [8.568, 6.41, 6.934], [1.864, 10.156, 9.379], [7.041, 9.083, 7.93], [3.903, 4.361, 8.009], [9.562, 3.401, 10.193], [1.005, 6.893, 8.047], [4.42, 4.039, 6.495], [9.868, 6.897, 6.045], [6.795, 7.003, 11.663], [9.632, 1.74, 14.008], [9.535, 0.22, 5.366], [8.294, 2.97, 7.995], [1.472, 5.302, 13.463], [7.976, 9.728, 12.042], [8.001, 0.454, 5.898], [0.483, 0.132, 6.1], [3.167, 1.306, 5.921], [6.786, 10.088, 5.161], [8.024, 4.979, 6.312], [2.386, 3.584, 10.345], [6.415, 3.794, 13.267], [7.075, 3.366, 14.623], [7.524, 7.674, 7.176], [7.779, 2.079, 5.72], [0.487, 0.898, 7.547], [6.771, 8.607, 9.472], [7.939, 4.587, 15.344], [7.997, 10.326, 7.428], [5.934, 3.531, 6.702], [3.774, 6.914, 6.132], [8.052, 2.945, 9.628], [1.632, 3.81, 14.028], [3.526, 2.696, 11.07], [7.532, 3.424, 6.644], [4.618, 8.581, 11.064], [3.947, 5.738, 8.883], [5.308, 9.598, 5.771], [4.627, 8.132, 5.42], [0.841, 7.464, 6.523], [4.285, 0.281, 5.354], [9.281, 1.6, 12.384], [3.902, 0.297, 12.378], [3.463, 8.44, 13.484], [8.638, 0.457, 11.354], [4.343, 5.45, 5.667], [10.363, 6.795, 9.182], [5.866, 7.656, 10.503], [7.949, 1.377, 10.189], [10.38, 8.277, 9.849], [2.893, 2.748, 13.51], [2.833, 5.102, 9.95], [10.16, 0.421, 14.681], [1.712, 0.873, 5.289], [10.143, 4.604, 11.196], [8.139, 2.094, 14.624], [4.264, 2.609, 20.81], [7.128, 7.882, 17.578], [0.202, 3.005, 14.067], [9.465, 7.855, 22.765], [1.854, 7.76, 17.314], [10.762, 2.604, 22.393], [2.85, 7.857, 21.292], [5.514, 2.605, 22.394], [6.985, 9.605, 21.002], [7.342, 0.741, 17.37], [10.84, 0.915, 18.98], [9.514, 6.104, 20.807], [9.891, 9.628, 18.715], [9.465, 0.857, 22.764], [10.762, 6.104, 22.392], [10.763, 9.604, 22.394], [8.099, 0.855, 21.289], [1.874, 4.386, 17.437], [2.309, 4.022, 15.482], [4.499, 2.636, 18.808], [5.969, 6.232, 17.152], [9.514, 9.603, 20.807], [4.216, 7.858, 22.768], [7.202, 4.516, 17.285], [2.832, 0.847, 15.609], [4.215, 4.361, 22.769], [2.849, 4.358, 21.293], [4.507, 6.136, 18.664], [5.678, 7.893, 18.995], [1.406, 4.355, 22.815], [4.215, 0.858, 22.767], [9.465, 4.356, 22.766], [1.737, 6.107, 21.004], [8.388, 7.894, 19.165], [9.516, 2.605, 20.806], [6.658, 7.854, 22.813], [3.426, 9.112, 16.993], [6.987, 2.604, 21.004], [8.31, 0.682, 19.108], [5.513, 9.604, 22.394], [1.867, 0.988, 17.346], [10.925, 7.804, 18.816], [6.658, 0.854, 22.816], [0.67, 2.625, 17.165], [1.736, 2.605, 21.006], [1.736, 9.607, 21.005], [8.1, 4.355, 21.289], [5.646, 4.231, 18.606], [2.849, 0.856, 21.293], [9.798, 6.097, 18.692], [8.626, 9.563, 17.058], [8.099, 7.855, 21.29], [4.52, 9.561, 18.576], [3.137, 4.406, 19.186], [3.144, 0.742, 19.038], [4.264, 9.606, 20.809], [5.513, 6.104, 22.393], [6.986, 6.104, 21.002], [4.265, 6.108, 20.809], [8.349, 4.481, 19.075], [0.809, 9.699, 17.186], [1.407, 7.855, 22.817], [3.28, 2.71, 17.307], [1.483, 8.112, 15.306], [9.785, 2.648, 18.69], [3.122, 6.098, 17.222], [10.904, 4.38, 18.952], [1.407, 0.854, 22.817], [8.475, 6.27, 17.145], [6.658, 4.354, 22.815], [3.146, 7.856, 19.147], [6.082, 9.565, 17.088], [8.088, 7.988, 12.813], [2.002, 7.094, 13.733], [7.092, 4.893, 11.824], [0.532, 5.968, 16.92], [5.687, 1.057, 18.479], [5.959, 3.018, 15.844], [9.067, 7.709, 14.459], [9.371, 6.002, 15.31], [2.982, 9.508, 15.091], [1.556, 1.078, 11.964], [10.104, 9.153, 15.359], [8.222, 2.59, 17.367], [3.835, 2.596, 15.377], [0.245, 1.966, 10.986], [1.108, 3.765, 11.403], [1.92, 8.886, 11.53]]}, "notes_on_the_results": {"known_limit": "The melt's height was fixed by an assumed volume for each oxide, mostly near its crystal's, so the added thickness largely repeats that input, and says little about which volumes suit a glass. Also, the blank's own HfO₂ opens about two Si–O–Si bridges a cell, and leaves about four more oxygens on one Si, so a gain in bridges against the blank needn't mean that a layer makes any. "}, "run_times": ["melt and quench of 2 cells with the learned potential PET-MAD, 64 runs (160 atoms): 1,959 to 4,689 s each on 4 vCPUs (AMD EPYC, Intel Xeon).", "r²SCAN relaxation, 128 runs (160 atoms): 95 to 532 s each on 16 vCPUs (AMD EPYC, Intel Xeon).", "HSE06 single point, 4 runs (160 atoms): 400 to 609 s each on 16 vCPUs (AMD EPYC, Intel Xeon)."]}